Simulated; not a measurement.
{"formula": "C26H36N4O6", "space_group": "P-1", "property": "refractive index and optical absorption", "method": {"name": "r²SCAN+rVV10 by independent particles, moved to HSE06's gap, without excitons, local fields, phonons or spin–orbit coupling", "program": "dft", "known_error": "In our tests on three crystals of molecules or rare-gas atoms the refractive index was 6 to 9% too high, partly because their relaxed cells are denser than the measured ones."}, "notes": ["Local fields, which are strong in a molecule or a molecular ion, would lower the index most along its bonds, and can halve the birefringence, though they hardly changed a carbonate's.", "The onsets rest on HSE06's gap, which is too narrow in such crystals, and leave out excitons, which lower a real edge and so take back much of that error, or reverse it. In our two tests, that gap lay 0.3 and 0.4 eV above the measured edge of absorption.", "Coordinates of k are in the reciprocal axes of the conventional cell.", "The remaining notes are on the crystal's structure and ground state.", "In a crystal of molecules, the gap in r²SCAN+rVV10 was typically 35 to 45% narrower than by G₀W₀ in our tests."], "values": {"refractive_index_at_long_wavelengths": 1.68, "electronic_permittivity": 2.81, "refractive_index_at_589_nm": 1.7, "refractive_index_at_589_nm_by_polarisation": {"at 38° from b": 1.54, "at 38° from a": 1.78, "at 57° from c": 1.78}, "birefringence_at_long_wavelengths": 0.221, "birefringence_at_589_nm": 0.242, "abbe_number": 35, "onset_of_direct_absorption_at_1_per_μm_eV": 4.86, "onset_above_band_gap_eV": 0.06, "onset_of_direct_absorption_at_10_per_μm_eV": 5.03, "direct_absorption_at_589_nm_per_μm": 0, "efficiency_of_an_ideal_solar_cell_0.5_μm_thick_by_direct_absorption_percent": 0.0}, "structure": {"cell": {"a": 5.116, "b": 11.088, "c": 11.567, "alpha": 69.81, "beta": 79.05, "gamma": 77.31}, "sites": [["C", "2i", 0.014, 0.351, 0.2495], ["C", "2i", 0.0253, 0.9495, 0.176], ["C", "2i", 0.0407, 0.7206, 0.6266], ["C", "2i", 0.087, 0.0161, 0.0373], ["C", "2i", 0.1264, 0.6605, 0.8367], ["C", "2i", 0.2015, 0.9798, 0.2508], ["C", "2i", 0.2382, 0.7996, 0.5925], ["C", "2i", 0.3268, 0.8735, 0.4614], ["C", "2i", 0.368, 0.8051, 0.6856], ["C", "2i", 0.4332, 0.3459, 0.7922], ["C", "2i", 0.4344, 0.454, 0.5585], ["C", "2i", 0.436, 0.5657, 0.327], ["C", "2i", 0.4428, 0.6648, 0.0958], ["H", "2i", 0.0536, 0.1004, 0.5852], ["H", "2i", 0.0525, 0.8435, 0.1961], ["H", "2i", 0.0662, 0.2865, 0.4428], ["H", "2i", 0.0576, 0.1219, 0.0181], ["H", "2i", 0.0913, 0.6076, 0.9349], ["H", "2i", 0.159, 0.417, 0.2186], ["H", "2i", 0.1867, 0.0196, 0.7928], ["H", "2i", 0.1721, 0.0853, 0.2329], ["H", "2i", 0.2159, 0.3803, 0.809], ["H", "2i", 0.2184, 0.4925, 0.5733], ["H", "2i", 0.2205, 0.6052, 0.3412], ["H", "2i", 0.3002, 0.9858, 0.0071], ["H", "2i", 0.4153, 0.949, 0.2236], ["H", "2i", 0.4456, 0.4707, 0.3157], ["H", "2i", 0.4574, 0.7417, 0.9189], ["H", "2i", 0.4487, 0.2474, 0.7876], ["H", "2i", 0.445, 0.3598, 0.545], ["H", "2i", 0.5183, 0.8678, 0.6617], ["O", "2i", 0.2611, 0.6067, 0.1016], ["O", "2i", 0.4375, 0.1059, 0.571], ["O", "2i", 0.4508, 0.2578, 0.0096], ["N", "2i", 0.1409, 0.9127, 0.3827], ["N", "2i", 0.3123, 0.7382, 0.8051]], "relaxed_in": "r²SCAN+rVV10", "starting_structure": "a measured one from the Crystallography Open Database"}, "ground_state": {"method": "r²SCAN+rVV10", "program": "dft", "energy_above_hull_meV_per_atom": 127, "magnetic_order": "none"}, "notes_on_the_results": {"notes": ["Every transition is moved up by 1.03 eV, which makes the least direct gap 4.81 eV, as in HSE06. The band gap in HSE06 is 4.79 eV, and without phonons nothing is absorbed between the two.", "The transition across r²SCAN+rVV10's least direct gap, at the zone-boundary point k = (0, 0.5, 0.5), is forbidden or nearly so: its Kane energy 2|p|²/m is under 0.01 eV. The first transition at that point whose mean Kane energy is 1 eV or more lies 0.89 eV higher.", "Some polarisation reaches 1 per μm at 4.83 eV, and at 5.12 eV all of them do, a spread of 0.29 eV. The first polarisation lies at 55° from c and the last at 23° from b, 86° apart.", "Up to 12 eV, the mean ε₂, smoothed by 0.1 eV, has 5 peaks, of which the lowest in energy and the most prominent are 1.5 at 5.1 eV, 2.9 at 5.8 eV, 2.2 at 6.5 eV and 1.5 at 8.2 eV.", "The remaining notes are on the crystal's structure and ground state.", "Its volume ends 7% smaller than in the measured structure from which it began. The calculation leaves out thermal and zero-point expansion."]}, "run_times": {"this_property": ["HSE06 single point with band energies (72 atoms, 12 k-points, bands at 4 k-points): 64 s on 32 vCPUs (Intel Xeon).", "r²SCAN+rVV10 single point with independent-particle optics (72 atoms, 32 k-points, 255 bands, k·p interpolation between the k-points): 55 s on 16 vCPUs (AMD EPYC).", "r²SCAN+rVV10 single point with independent-particle optics (72 atoms, 32 k-points, 1 k-point for the optics, 103 empty bands): 62 s on 16 vCPUs (Intel Xeon).", "Together these used 65 vCPU-minutes."]}}